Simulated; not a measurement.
{"formula": "SrRhAgP", "space_group": "P4/nmm", "property": "plasma frequency and Fermi velocity", "method": {"name": "r²SCAN", "program": "The DFT code and BoltzTraP2 26.3.1", "known_error": "In our tests on 28 metals, its plasma frequencies missed the measured ones by 13% in the median and were mostly too high, most of all in the magnets Fe and FeSn, at 1.7 and 2.6 times the measured."}, "notes": ["BoltzTraP2 interpolated the bands from 767 irreducible k-points. The sums over the Fermi surface are at 300 K, without spin–orbit coupling. The plasma frequency is Drude's, unscreened. All electrons are taken to have one mean free path λ, which isn't calculated. Correlations that make electrons heavier are left out."], "values": {"plasma_frequency_eV": 4.16, "rms_fermi_velocity_1e5_m_per_s": 6.36, "resistivity_times_mean_free_path_1e-16_ohm_m2": 21.1, "lowest_plasma_frequency_eV": 2.21, "highest_plasma_frequency_eV": 4.84, "resistivity_times_mean_free_path_along_best_axis_1e-16_ohm_m2": 16.2, "resistivity_times_mean_free_path_along_worst_axis_1e-16_ohm_m2": 52.4}, "structure": {"origin_choice": 2, "cell": {"a": 3.907, "c": 11.2}, "sites": [["Sr", "2c", 0.25, 0.25, 0.2527], ["Rh", "2a", 0.75, 0.25, 0], ["Ag", "2b", 0.75, 0.25, 0.5], ["P", "2c", 0.25, 0.25, 0.8811]], "relaxed_in": "r²SCAN", "starting_structure": "a calculated one from the Alexandria database"}, "ground_state": {"method": "r²SCAN", "program": "dft", "energy_above_hull_meV_per_atom": 122, "magnetic_order": "none"}, "notes_on_the_results": {"notes": ["The plasma frequency is 4.84 eV in the ab plane and 2.21 along c, with a root mean square of 4.16. On their own k-mesh, these sums have 0.35 states per eV and atom at the Fermi level.", "The resistivity times λ is 16.2 × 10⁻¹⁶ Ω m² in the ab plane and 52.4 along c, with a harmonic mean of 21.1."]}, "run_times": {"this_property": ["r²SCAN single point with band energies, 2 runs (8 atoms, 256 k-points): 28 s (bands at 56 k-points) and 39 s (bands at 126 k-points) on 4 vCPUs (Intel Xeon).", "r²SCAN single point with band energies, 5 runs (8 atoms, 256 k-points): from 6 s (bands at 315 k-points) to 12 s (bands at 767 k-points) on 16 vCPUs (AMD EPYC), summing to 46 s.", "BoltzTraP2, band interpolation and Boltzmann transport, 4 runs (8 atoms, 5 bands): from 6 s (126 irreducible k-points) to 9 s (767 irreducible k-points) on 4 vCPUs (Intel Xeon), summing to 30 s.", "Together these used 19 vCPU-minutes."]}}